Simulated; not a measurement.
{"formula": "RbOs2O6", "space_group": "Fd-3m", "property": "sound speeds, the Debye temperature, and rough estimates of the thermal conductivity", "method": {"name": "Christoffel's equation for sound, starting from the crystal as relaxed in LDA", "program": "dft", "run_in": "LDA", "by_quantity": ["Debye temperature, longitudinal speed of sound, transverse speed of sound: LDA, from the elastic constants"], "in_general": "The elastic constants, from strained cells in the ground state's own method, give the speeds and the Debye temperature. Cahill's model gives the conductivity of a glass, and Slack's formula a rough one for the crystal, with no scattering calculated and the anharmonicity guessed from Poisson's ratio. In our test on 51 measured crystals, with r²SCAN's elastic constants, Slack's was typically off by a factor of 2.6, either way. The ground state's own program gives the stresses. Our own scripts fit the elastic constants to them, and apply the published formulas."}, "structure": {"origin_choice": 2, "cell": {"a": 10.023}, "sites": [["Rb", "8a", 0.125, 0.125, 0.125], ["Os", "16d", 0.5, 0.5, 0.5], ["O", "48f", 0.4349, 0.125, 0.125]], "relaxed_in": "LDA", "starting_structure": "a measured one from the Crystallography Open Database"}, "values": {"longitudinal_sound_speed_of_a_polycrystal_in_km/s": 6.0, "shear_sound_speed_of_a_polycrystal_in_km/s": 3.46, "Debye_mean_of_the_sound_speeds_in_km/s": 3.84, "highest_sound_speed_in_any_direction_in_km/s": 6.2, "lowest_sound_speed_in_any_direction_in_km/s": 3.11, "acoustic_impedance_of_a_polycrystal_in_MRayl": 44.4, "Debye_temperature_from_the_elastic_constants_in_K": 474, "least_lattice_thermal_conductivity_at_300_K_by_Cahill's_model_in_W/(m_K)": 1.06, "lattice_thermal_conductivity_at_300_K_by_Slack's_formula_in_W/(m_K)": null}, "notes_on_the_results": {"notes": ["Sound, from the elastic constants by the DFT code's LDA: in a polycrystal 6.00 km/s lengthwise and 3.46 in shear, from a bulk modulus of 148 GPa, a shear modulus of 88.9 GPa and a density of 7.41 g/cm³. Its acoustic impedance is 44.4 MRayl.", "The three waves' speeds in km/s are 5.73, 3.72 and 3.72 along a. Over all directions they range from 3.11 to 6.20.", "Debye temperature: 474 K, from a mean speed of 3.84 km/s, which is over the single crystal's directions and weights the slowest waves most.", "Cahill's model gives 1.06 W/(m K) at 300 K for the conductivity that its lattice would have as a glass, which is roughly the least that it could have.", "In LDA it is a metal, whose electrons carry and scatter heat, so Slack's estimate is left out."]}, "run_times": {"this_calculation": ["LDA relaxation in a fixed cell for the elastic constants, 2 runs (18 atoms, 10×10×10 k-mesh, 6 steps): 60 s to 2.9 min each on 16 vCPUs."]}}